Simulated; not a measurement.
{"material": "amorphous SiO₂/largely crystalline HfO₂ with an oxide layer of 75% Ac and 25% Ga", "family": "dipole layers between amorphous silica and largely crystalline hafnia", "design": {"dopant": "Ac", "codopant": "Ga", "share": 25}, "added_cations_1e14_per_cm2": {"Ac": 5.44, "Ga": 1.81}, "method": "Learned potentials made this structure. NEP89 quenched the two films, and PET-MAD relaxed them, and then, with every mass set to 25 u, melted the middle of the stack at 5000 K, held it at 3200 K for 4.5 ps, cooled it to 1400 K in 9 ps and then to 100 K, and relaxed it. r²SCAN at 500 eV (PAW, Γ point, dipole correction) then relaxed it for up to 12 steps, towards 0.12 eV/Å. Atoms tagged 0 stayed where the potentials put them, and those tagged 2 moved as one body. The undoped stacks' and crystalline oxides' values were calculated beforehand in the DFT code, with the same PAW files. A threshold shift is the vacuum step of a blank, which is the same stack with a layer of HfO₂, less this stack's.", "check_against_measurements": "This method missed its check: for six elements, differences between mean shifts were 0.32 V off, where 0.25 was allowed and predicting no change gives 0.44. That supports a large change's direction, and not its size. The other quantities are unchecked. No measured shift was compared for Ac. No measured shift was compared for Ga.", "limits": "There is no silicon channel, gate metal or fixed charge, and the layer was put at the interface by hand. The potentials have no explicit long-range electrostatics. PET-MAD's energies favour large dipoles more than r²SCAN's do, so it probably exaggerates differences between layers. The slab's free faces can set its gap. The melt's height is fixed by an assumed volume for each oxide, which the added thickness mostly repeats.", "note": "This is one small glass. Its step scatters from glass to glass by 0.6 to 1.2 V, depending on the layer, so only the mean of many is a prediction. A state's shares are as the DFT code divides it among the atoms, and another division would give other shares.", "zero_of_the_shifts": "The blank only adds HfO₂ to HfO₂, which should shift nothing, yet its vacuum step lies 0.26 ± 0.05 V from that of the stack with no layer, for an unknown cause. So the zero of these shifts is unsure by about that much, and those from the blank were mostly more negative than the measured ones.", "threshold_shift_of_all_cells_V": {"mean": -0.491, "standard_error": 0.072, "cells": 126, "mean_from_the_stack_with_no_layer": -0.238}, "r2SCAN": {"vacuum_step_hafnia_less_silica_eV": -1.732, "slab_gap_eV": 3.401, "highest_filled_state_shares": {"Si": 0.01, "O": 0.93, "Hf": 0.01, "Ga": 0.0, "Ac": 0.05}, "lowest_empty_state_shares": {"Si": 0.0, "O": 0.4, "Hf": 0.59, "Ga": 0.01, "Ac": 0.0}, "threshold_shift_V": 0.204, "largest_force_left_eV_per_angstrom": 0.1, "dopants": {"Ac": {"effective_coordination_number": 5.74, "oxygen_bond_angstrom": 2.57, "share_of_its_oxygens_on_Si": 0.4, "share_of_its_oxygens_on_Hf": 0.52}, "Ga": {"effective_coordination_number": 4.18, "oxygen_bond_angstrom": 1.875, "share_of_its_oxygens_on_Si": 0.11, "share_of_its_oxygens_on_Hf": 0.67}}, "Si_O_Si_bridges": 43, "oxygens_on_one_Si": 10, "O_O_bonds": 0}, "structure_from_the_learned_potentials": {"cell_angstrom": [10.5, 10.5, 30.0], "elements": "Si O O O O O O O O O Si O Si O O Si Si Si O O O O Si O O O O O Si O O Si O O O Si Si O O O O O O O O Si O Si O O Si Si Si O Si Si Si Si O O Si O O Si O O O Si O O Si O O O Hf Hf Hf O O Hf Hf O O O O Hf O O O Hf O O Hf O O O Hf O O Hf Hf Hf O Hf O O O O Hf O Hf O O O Hf Hf O O O O Hf O Hf O Hf O O O O Hf O O O O O O O Hf O O O O Hf Hf Ga O O Ga Ac O O Ac O O Ac O O Ac O Ac O O O Ac", "tags": "10111111100010110000100100100100111111000100100010111111100011001100011121121111111122221112121212122121122122222111212221212212122211211121122211111111111111111111", "positions_angstrom": [[6.509, 4.285, 11.8], [1.604, 3.578, 8.822], [9.995, 4.053, 10.404], [1.523, 2.575, 13.967], [9.823, 6.549, 12.24], [9.029, 1.726, 9.724], [7.524, 0.151, 12.81], [5.769, 4.667, 10.416], [5.154, 9.494, 11.114], [5.848, 6.997, 9.185], [1.526, 3.075, 7.289], [8.261, 9.441, 5.557], [9.15, 2.773, 10.913], [1.726, 1.472, 7.223], [9.841, 9.414, 12.542], [0.294, 6.346, 13.551], [8.939, 3.014, 6.204], [4.393, 4.19, 7.231], [9.164, 0.213, 7.681], [5.529, 4.785, 6.172], [2.853, 0.198, 10.121], [5.599, 0.946, 6.386], [9.341, 0.075, 6.063], [1.884, 8.209, 12.038], [7.541, 5.536, 7.742], [2.897, 3.779, 6.625], [1.712, 3.064, 11.362], [0.413, 10.182, 5.801], [8.28, 0.438, 9.001], [1.818, 5.955, 12.976], [4.138, 5.215, 8.463], [7.196, 8.347, 6.19], [9.949, 2.153, 12.235], [8.301, 9.871, 10.232], [0.54, 9.53, 10.367], [0.85, 9.512, 11.953], [1.904, 9.502, 9.531], [6.07, 7.732, 18.962], [1.435, 9.415, 8.041], [3.192, 10.084, 6.153], [8.231, 4.339, 5.5], [1.448, 0.428, 12.521], [5.116, 2.912, 7.926], [6.744, 0.899, 8.716], [8.364, 6.678, 9.974], [7.1, 5.345, 6.182], [7.702, 2.66, 7.227], [7.386, 6.855, 8.686], [3.898, 6.349, 11.103], [7.171, 6.848, 5.502], [1.123, 4.126, 10.253], [4.834, 5.845, 9.791], [1.109, 2.072, 12.521], [7.731, 3.19, 11.575], [4.168, 9.669, 9.915], [8.35, 6.704, 11.598], [8.354, 9.674, 11.853], [1.708, 10.411, 6.785], [7.702, 8.119, 7.719], [9.097, 1.572, 5.412], [7.724, 0.627, 17.353], [7.719, 8.149, 12.023], [4.488, 10.1, 8.382], [6.295, 1.896, 7.524], [3.083, 8.363, 9.699], [10.198, 5.075, 14.395], [5.653, 8.899, 6.207], [4.717, 10.113, 6.773], [10.487, 3.394, 6.714], [1.529, 5.7, 10.445], [2.32, 6.635, 11.545], [7.316, 5.649, 12.267], [4.656, 5.991, 24.588], [3.395, 6.126, 20.498], [0.521, 4.768, 16.177], [6.095, 9.494, 23.061], [10.353, 2.456, 18.621], [6.697, 4.803, 18.664], [8.734, 9.124, 20.02], [7.662, 0.612, 20.487], [2.087, 7.683, 20.429], [1.138, 4.33, 18.729], [4.533, 9.817, 17.233], [6.797, 2.434, 20.827], [2.214, 5.993, 24.537], [0.844, 2.493, 23.056], [9.907, 9.493, 24.588], [4.98, 0.744, 22.77], [9.813, 0.467, 14.923], [4.893, 9.594, 19.14], [8.636, 1.961, 17.42], [10.229, 7.743, 22.773], [9.622, 9.082, 15.434], [4.981, 7.742, 22.774], [0.36, 7.651, 14.519], [10.23, 4.244, 22.772], [10.379, 9.649, 18.779], [2.214, 2.493, 24.529], [4.912, 6.926, 14.735], [8.76, 4.241, 24.165], [6.098, 2.493, 23.066], [7.49, 4.306, 20.396], [9.907, 5.992, 24.588], [7.368, 7.755, 20.473], [6.72, 0.404, 18.648], [4.98, 4.242, 22.774], [2.256, 0.74, 22.574], [3.964, 2.106, 15.881], [0.845, 5.994, 23.062], [2.214, 9.496, 24.534], [3.508, 4.24, 24.162], [7.465, 2.495, 24.544], [7.508, 4.238, 22.581], [9.302, 3.846, 19.679], [4.934, 5.71, 19.162], [10.212, 5.766, 19.231], [7.508, 0.748, 22.581], [4.027, 3.922, 19.463], [7.507, 7.742, 22.58], [4.655, 9.492, 24.585], [3.508, 0.741, 24.159], [9.444, 0.975, 19.729], [6.094, 5.991, 23.064], [7.886, 8.166, 15.158], [3.509, 7.741, 24.163], [7.465, 9.496, 24.534], [6.261, 9.559, 20.928], [2.258, 4.244, 22.575], [8.755, 9.828, 17.337], [8.759, 7.742, 24.164], [9.908, 2.491, 24.585], [10.229, 0.742, 22.77], [6.195, 5.927, 20.967], [6.83, 4.17, 15.356], [4.656, 2.49, 24.588], [0.96, 5.907, 20.919], [4.005, 9.951, 14.701], [2.39, 4.269, 20.403], [7.465, 5.994, 24.536], [1.154, 9.598, 20.76], [8.633, 6.208, 20.309], [2.257, 7.742, 22.579], [0.845, 9.493, 23.06], [8.76, 0.742, 24.164], [4.889, 0.549, 15.93], [9.679, 5.788, 17.273], [0.686, 9.219, 16.822], [2.103, 0.758, 20.518], [5.614, 8.778, 13.373], [5.572, 3.674, 12.91], [0.444, 2.854, 16.655], [3.186, 7.747, 16.298], [3.341, 8.278, 19.026], [6.789, 0.737, 15.981], [8.127, 2.221, 14.361], [0.546, 7.663, 19.06], [3.781, 0.401, 20.03], [7.077, 6.219, 16.405], [4.669, 6.044, 17.24], [1.698, 0.985, 15.76], [1.322, 2.454, 20.771], [2.256, 5.51, 15.937], [1.145, 0.812, 18.53], [4.403, 4.299, 14.908]]}, "structure_after_r2SCAN": {"cell_angstrom": [10.5, 10.5, 30.0], "elements": "Si O O O O O O O O O Si O Si O O Si Si Si O O O O Si O O O O O Si O O Si O O O Si Si O O O O O O O O Si O Si O O Si Si Si O Si Si Si Si O O Si O O Si O O O Si O O Si O O O Hf Hf Hf O O Hf Hf O O O O Hf O O O Hf O O Hf O O O Hf O O Hf Hf Hf O Hf O O O O Hf O Hf O O O Hf Hf O O O O Hf O Hf O Hf O O O O Hf O O O O O O O Hf O O O O Hf Hf Ga O O Ga Ac O O Ac O O Ac O O Ac O Ac O O O Ac", "tags": "10111111100010110000100100100100111111000100100010111111100011001100011121121111111122221112121212122121122122222111212221212212122211211121122211111111111111111111", "positions_angstrom": [[6.469, 4.186, 11.729], [1.604, 3.578, 8.822], [10.005, 3.983, 10.467], [1.473, 2.432, 13.998], [9.844, 6.377, 12.137], [9.048, 1.705, 9.712], [7.488, -0.037, 12.75], [5.834, 4.636, 10.307], [5.23, 9.334, 11.037], [5.848, 6.997, 9.185], [1.526, 3.075, 7.289], [8.261, 9.441, 5.557], [9.142, 2.702, 10.946], [1.726, 1.472, 7.223], [9.826, 9.226, 12.476], [0.258, 6.044, 13.452], [8.939, 3.014, 6.204], [4.393, 4.19, 7.231], [9.164, 0.213, 7.681], [5.529, 4.785, 6.172], [2.883, 0.087, 10.169], [5.599, 0.946, 6.386], [9.341, 0.075, 6.063], [1.883, 8.063, 12.029], [7.541, 5.536, 7.742], [2.897, 3.779, 6.625], [1.694, 2.928, 11.374], [0.413, 10.182, 5.801], [8.28, 0.438, 9.001], [1.83, 5.759, 12.94], [4.138, 5.215, 8.463], [7.196, 8.347, 6.19], [9.922, 2.01, 12.238], [8.328, 9.819, 10.179], [0.569, 9.401, 10.349], [0.842, 9.365, 11.934], [1.936, 9.419, 9.525], [5.756, 7.214, 18.725], [1.435, 9.415, 8.041], [3.192, 10.084, 6.153], [8.231, 4.339, 5.5], [1.412, 0.288, 12.543], [5.116, 2.912, 7.926], [6.744, 0.899, 8.716], [8.408, 6.58, 9.91], [7.1, 5.345, 6.182], [7.702, 2.66, 7.227], [7.386, 6.855, 8.686], [3.935, 6.299, 11.112], [7.171, 6.848, 5.502], [1.126, 4.03, 10.282], [4.861, 5.819, 9.777], [1.07, 1.938, 12.534], [7.699, 3.092, 11.555], [4.201, 9.577, 9.897], [8.368, 6.558, 11.528], [8.341, 9.533, 11.785], [1.708, 10.411, 6.785], [7.702, 8.119, 7.719], [9.097, 1.572, 5.412], [7.43, 0.063, 17.161], [7.741, 8.007, 11.901], [4.488, 10.1, 8.382], [6.295, 1.896, 7.524], [3.115, 8.279, 9.625], [10.101, 4.727, 14.145], [5.653, 8.899, 6.207], [4.717, 10.113, 6.773], [10.487, 3.394, 6.714], [1.572, 5.593, 10.435], [2.338, 6.509, 11.545], [7.286, 5.552, 12.209], [4.333, 5.45, 24.362], [3.061, 5.577, 20.244], [0.319, 4.234, 15.931], [5.772, 8.953, 22.836], [10.011, 1.93, 18.387], [6.364, 4.214, 18.462], [8.408, 8.599, 19.842], [7.34, 0.068, 20.264], [1.766, 7.142, 20.2], [0.843, 3.785, 18.509], [4.082, 9.486, 17.096], [6.481, 1.898, 20.619], [1.891, 5.452, 24.311], [0.521, 1.952, 22.831], [9.584, 8.952, 24.362], [4.657, 0.203, 22.545], [9.722, 0.005, 14.857], [4.555, 9.083, 18.932], [8.304, 1.423, 17.216], [9.906, 7.202, 22.548], [9.445, 8.639, 15.308], [4.658, 7.201, 22.549], [0.318, 7.299, 14.474], [9.907, 3.703, 22.546], [10.092, 9.126, 18.614], [1.891, 1.953, 24.304], [4.819, 6.448, 14.618], [8.437, 3.701, 23.94], [5.774, 1.952, 22.841], [7.184, 3.77, 20.16], [9.584, 5.452, 24.362], [7.037, 7.221, 20.235], [6.408, -0.146, 18.438], [4.657, 3.701, 22.548], [1.933, 0.2, 22.349], [3.815, 1.599, 15.618], [0.522, 5.453, 22.836], [1.891, 8.956, 24.309], [3.185, 3.7, 23.937], [7.142, 1.955, 24.318], [7.185, 3.698, 22.355], [8.993, 3.32, 19.449], [4.618, 5.134, 18.921], [9.91, 5.226, 18.975], [7.185, 0.208, 22.356], [3.7, 3.348, 19.264], [7.184, 7.202, 22.354], [4.332, 8.951, 24.36], [3.185, 0.2, 23.934], [9.115, 0.453, 19.523], [5.771, 5.451, 22.838], [7.735, 7.729, 14.912], [3.186, 7.2, 23.938], [7.142, 8.956, 24.309], [5.928, 9.017, 20.719], [1.935, 3.704, 22.35], [8.48, 9.29, 17.182], [8.436, 7.202, 23.938], [9.585, 1.951, 24.36], [9.906, 0.202, 22.544], [5.876, 5.393, 20.753], [6.657, 3.66, 15.2], [4.332, 1.95, 24.363], [0.631, 5.361, 20.705], [3.849, 9.369, 14.521], [2.063, 3.725, 20.176], [7.142, 5.453, 24.311], [0.837, 9.066, 20.562], [8.298, 5.682, 20.004], [1.934, 7.202, 22.354], [0.522, 8.952, 22.834], [8.437, 0.202, 23.939], [4.683, 0.03, 15.703], [9.452, 5.253, 17.015], [0.449, 8.755, 16.754], [1.769, 0.243, 20.261], [5.605, 8.283, 13.25], [5.395, 3.58, 12.692], [0.098, 2.329, 16.444], [2.962, 7.298, 16.029], [3.025, 7.756, 18.826], [6.558, 0.116, 15.768], [8.004, 1.836, 14.357], [0.21, 7.126, 18.883], [3.469, -0.155, 19.904], [6.818, 5.748, 16.186], [4.365, 5.494, 17.042], [1.567, 0.516, 15.657], [0.996, 1.93, 20.607], [2.024, 5.02, 15.807], [0.87, 0.338, 18.402], [4.109, 3.842, 14.686]]}, "run_times": ["melt and quench of 2 cells with the learned potential PET-MAD, 64 runs (164 atoms): 3,773 to 7,438 s each on 4 vCPUs (AMD EPYC).", "r²SCAN relaxation, 128 runs (164 atoms): 340 to 8,489 s each on 16 vCPUs (AMD EPYC, Intel Xeon).", "HSE06 single point, 4 runs (164 atoms): 819 to 1,460 s each on 16 vCPUs (AMD EPYC)."]}